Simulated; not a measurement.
{"formula": "NpAsTe", "space_group": "P2_1/m", "property": "altermagnetism and spin splitting", "method": {"name": "r²SCAN+rVV10", "program": "dft", "known_error": "Its classing of a given order agreed with a second analysis for all 137 antiferromagnets in our tests, so it is as sure as the calculated order and structure."}, "notes": ["The values leave out spin–orbit coupling.", "The remaining notes are on the crystal's structure and ground state.", "A partly filled 5f shell has several states in r²SCAN, and a calculation can end in one that is up to 0.1 eV per atom above the lowest, with another gap and another ranking of the magnetic orders. In our tests, r²SCAN's volumes for metals with moments on uranium, plutonium or americium ran from 6% too small to 15% too large. An order of the 5f electrons can distort a crystal far more here than it really does: in our tests it strained a cubic one by 3.5%.", "The moments on neptunium are the spins alone, without the orbital moment, which opposes the spin and is usually as large or larger. The real moments on neptunium, and their order, may be quite different, and in many such metals they vanish.", "DFT can miss strong correlation in the 5f bands of neptunium, so the real states at the Fermi level may be quite different.", "r²SCAN+rVV10 can give a metal moments that are too large, or that the real one lacks, and can choose the wrong order."], "values": {"is_altermagnet": false, "largest_spin_moment_within_a_sphere_μB": 3.68}, "structure": {"cell": {"a": 4.162, "b": 4.134, "c": 9.082, "beta": 91.31}, "sites": [["Np", "2e", 0.239, 0.25, 0.2531], ["As", "2e", 0.7152, 0.25, 0.9994], ["Te", "2e", 0.2537, 0.25, 0.626]], "relaxed_in": "r²SCAN+rVV10", "starting_structure": "a calculated one from the Materials Project"}, "ground_state": {"method": "r²SCAN+rVV10", "program": "dft", "energy_above_hull_meV_per_atom": 0, "magnetic_order": "antiferromagnetic"}, "notes_on_the_results": {"notes": ["In the calculated order, spins are parallel out to 4.16 Å, and opposed in all of the Np–Np pairs at 5.36 Å and in all at 5.38 Å. The real crystal's pattern can be another.", "It isn't an altermagnet, since an inversion takes one spin's atoms to the other's, which makes the two spins' bands the same at every k-point. None of the orders that were searched is one.", "The remaining notes are on the crystal's structure and ground state.", "The crystal's relaxation began in space group P4/nmm with 6 atoms in the primitive cell, and didn't keep that symmetry."]}}